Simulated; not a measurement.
{"formula": "RbCuHgF6", "space_group": "Imma", "property": "altermagnetism and spin splitting", "method": {"name": "r²SCAN", "program": "dft", "known_error": "Its classing of a given order agreed with a second analysis for all 137 antiferromagnets in our tests, and r²SCAN overstated the largest splitting by 40% in the one metal that we set against photoemission (Yang et al., arXiv:2405.12575)."}, "notes": ["The remaining notes are on the crystal's structure and ground state.", "r²SCAN can choose the wrong magnetic order, or give one to a crystal that really has none."], "caution": "The crystal's structure or ground state is in some doubt; see the notes after the results.", "structure": {"cell": {"a": 7.507, "b": 7.323, "c": 10.096}, "sites": [["Rb", "4e", 0, 0.25, 0.6562], ["Cu", "4a", 0, 0, 0], ["Hg", "4c", 0.25, 0.25, 0.25], ["F", "4e", 0, 0.25, 0.0445], ["F", "4e", 0, 0.25, 0.3628], ["F", "16j", 0.176, 0.0283, 0.8697]], "relaxed_in": "r²SCAN", "starting_structure": "a calculated one from the Alexandria database"}, "values": {"is_altermagnet": true, "largest_spin_moment_within_a_sphere_μB": 1.16, "wave_type": "d", "mean_splitting_in_the_top_1_eV_of_filled_states_eV": 0.02, "mean_splitting_in_the_bottom_1_eV_of_empty_states_eV": 0.013, "largest_splitting_in_those_filled_states_eV": 0.118, "is_clearly_below_other_sorts_of_order": true, "best_other_order_less_best_altermagnet_meV_per_magnetic_atom": 2.4}, "ground_state": {"method": "r²SCAN", "program": "dft", "energy_above_hull_meV_per_atom": 0, "magnetic_order": "antiferromagnetic"}, "notes_on_the_results": {"notes": ["In the calculated order, spins are opposed in all of the Cu–Cu pairs at 3.66 Å. The real crystal's pattern can be another.", "It is an altermagnet, of d-wave type. No translation or inversion takes one spin's atoms to the other's, but a twofold rotation does. So the two spins' bands are split, with a sign that changes across two surfaces through Γ. Of the orders that were searched, the best that isn't an altermagnet lies 2.4 meV per Cu higher. That compares the best order of each sort on the structure and k-points of the search's rougher runs, and so leaves out what each gains by relaxing. An order that alternates from cell to cell is no altermagnet. For each of the 4 distinct ways to double the cell, the one that is most like this order was also run, with no atom moved from this order's own relaxed structure. The lowest of those, which alternates across the (101) planes, lies 2.6 meV per Cu higher. The energy that is given for the best other order counts the lowest of the doubled cells too.", "The splittings leave out spin–orbit coupling, and are between each band and the same band of the other spin at its k-point. A mean splitting is over a mesh of 251 k-points that is skewed to keep off the planes where symmetry allows no splitting. The largest splitting found in the top 1 eV of the filled states is 0.12 eV, between −0.12 and 0.00 eV from the valence top, at the zone-boundary point k = (0, 0.5, 0.5). Bands are paired in order of energy, which understates a splitting where they cross. Here k is in the reciprocal axes of the conventional cell.", "The remaining notes are on the crystal's structure and ground state.", "Without a U, the gap in r²SCAN of a compound with moments on an open d shell can be several times too narrow."]}, "run_times": {"this_property": ["r²SCAN single point with band energies (18 atoms, 5×5×5 k-mesh, bands at 125 k-points, spin-polarised): 37 s on 16 vCPUs (Intel Xeon).", "r²SCAN single point, 5 runs (spin-polarised): from 7 s (18 atoms, 4×4×4 k-mesh) to 33 s (36 atoms, 32 k-points) on 16 vCPUs, summing to 99 s.", "Together these used 36 vCPU-minutes."]}}